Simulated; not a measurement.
{"formula": "Rh3CuGa4", "space_group": "I4/mmm", "property": "plasma frequency and Fermi velocity", "method": {"name": "r²SCAN", "program": "The DFT code and BoltzTraP2 26.3.1", "known_error": "In our tests on 28 metals, its plasma frequencies missed the measured ones by 13% in the median and were mostly too high, most of all in the magnets Fe and FeSn, at 1.7 and 2.6 times the measured."}, "notes": ["BoltzTraP2 interpolated the bands from 525 irreducible k-points. The sums over the Fermi surface are at 300 K, without spin–orbit coupling. The plasma frequency is Drude's, unscreened. All electrons are taken to have one mean free path λ, which isn't calculated. Correlations that make electrons heavier are left out."], "structure": {"cell": {"a": 4.039, "c": 13.338}, "sites": [["Rh", "2a", 0, 0, 0], ["Rh", "4e", 0, 0, 0.2392], ["Cu", "2b", 0, 0, 0.5], ["Ga", "8g", 0, 0.5, 0.1264]], "relaxed_in": "r²SCAN", "starting_structure": "a calculated one from the Alexandria database"}, "values": {"plasma_frequency_eV": 3.97, "rms_fermi_velocity_1e5_m_per_s": 5.33, "resistivity_times_mean_free_path_1e-16_ohm_m2": 19.1, "lowest_plasma_frequency_eV": 3.44, "highest_plasma_frequency_eV": 4.22, "resistivity_times_mean_free_path_along_best_axis_1e-16_ohm_m2": 17.0, "resistivity_times_mean_free_path_along_worst_axis_1e-16_ohm_m2": 25.5}, "ground_state": {"method": "r²SCAN", "program": "dft", "energy_above_hull_meV_per_atom": 63, "magnetic_order": "none"}, "notes_on_the_results": {"notes": ["The plasma frequency is 4.22 eV in the ab plane and 3.44 along c, with a root mean square of 3.97. On their own k-mesh, these sums have 0.29 states per eV and atom at the Fermi level.", "The resistivity times λ is 17.0 × 10⁻¹⁶ Ω m² in the ab plane and 25.5 along c, with a harmonic mean of 19.1."]}, "run_times": {"this_property": ["r²SCAN single point with band energies, 2 runs (8 atoms, 400 k-points): 18 s (bands at 87 k-points) and 27 s (bands at 180 k-points) on 4 vCPUs (Intel Xeon).", "r²SCAN single point with band energies, 3 runs (8 atoms, 400 k-points): from 9 s to 11 s (both of those: bands at 320 k-points) on 16 vCPUs, summing to 29 s.", "BoltzTraP2, band interpolation and Boltzmann transport, 3 runs (8 atoms, 6 bands): from 9 s (87 irreducible k-points) to 9 s (525 irreducible k-points) on 4 vCPUs (AMD EPYC), summing to 27 s.", "Together these used 13 vCPU-minutes."]}}